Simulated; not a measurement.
{"formula": "Bi2MgTe4", "space_group": "R-3m", "property": "band gap under pressure", "method": {"name": "r²SCAN+rVV10, from cells of slightly less and more volume with the shape and atoms relaxed, at 0 K", "program": "dft", "known_error": "In our tests of r²SCAN on nine mostly stiff crystals without moments, the gap's dE/d ln V was on average 1.0 eV from the measured one and its dE/dP 7 meV per GPa, though a soft crystal's error per GPa can be many times that."}, "notes": ["Its molecules, chains or layers are only weakly bound to one another, so the modulus, and any slope per GPa, is rough.", "The remaining notes are on the crystal's structure and ground state.", "The ground state's two gaps alone don't show whether spin–orbit coupling has inverted the bands.", "Without spin–orbit coupling, the gap in r²SCAN+rVV10 of a compound of Pb, Bi or Po can be far wider than the real one, as it is in PbTe and Bi₂Te₃.", "With spin–orbit coupling a gap in r²SCAN+rVV10 is usually too narrow, unless the bands are inverted, so it needn't be nearer the real one than the gap without."], "caution": "Some of these results are doubtful; see the notes after them.", "structure": {"cell": {"a": 4.347, "c": 41.814}, "sites": [["Bi", "6c", 0, 0, 0.4224], ["Mg", "3a", 0, 0, 0], ["Te", "6c", 0, 0, 0.1301], ["Te", "6c", 0, 0, 0.2947]], "relaxed_in": "r²SCAN+rVV10", "starting_structure": "a calculated one, made by putting other elements into a structure from the Materials Project or the Crystallography Open Database and relaxing it with the learned potential PET-OMat"}, "values": {"gap_slope_with_pressure_meV_per_GPa": -123, "gap_slope_with_log_volume_eV": 3.73, "least_direct_gap_slope_with_log_volume_eV": 3.73, "hydrostatic_bulk_modulus_GPa": 30.4}, "ground_state": {"method": "r²SCAN+rVV10", "program": "dft", "energy_above_hull_meV_per_atom": 9, "band_gap_eV": 1.03, "band_gap_with_spin_orbit_eV": 0.07, "magnetic_order": "none"}, "notes_on_the_results": {"notes": ["With 2% less and more volume (steps of 0.02 in ln V), and the shape and atoms relaxed, the pressure changes by +0.67 and −0.54 GPa, which is a bulk modulus of 30.4 GPa. Each 1% of volume changes a by 0.19% and c by 0.61%.", "The r²SCAN+rVV10 gap changes by −73 meV when squeezed and by +76 meV when stretched, so dE/d ln V is 3.73 eV and dE/dP is −122.6 meV per GPa.", "The gap stays direct, so the least direct gap has nearly the same slope.", "Spin–orbit coupling more than halves the gap in r²SCAN+rVV10, so these values, which leave it out, may be far off."]}, "run_times": {"this_property": ["r²SCAN+rVV10 relaxation in a fixed cell, 7 runs (7 atoms, 196 k-points): from 6 s (1 step) to 13 s (5 steps) on 16 vCPUs (AMD EPYC), summing to 66 s.", "r²SCAN+rVV10 single point with band energies, 3 runs (7 atoms, bands at 25 k-points): from 10 s (49 k-points) to 11 s (98 k-points) on 4 vCPUs (AMD EPYC), summing to 31 s.", "Together these used 20 vCPU-minutes."]}}